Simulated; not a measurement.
{"material": "I4/mmm Pt₂Si(101) on P4/mmm CuAu(110)", "family": "joints between two conductors", "design": {"substrate": "CuAu", "film": "Pt2Si", "fit": 1}, "method": "One abrupt interface between two stoichiometric slabs in vacuum, at 0 K, with the film strained to the substrate. Indices are on the axes of each space group's standard setting. Each crystal was relaxed beforehand in r²SCAN+rVV10 in VASP. The learned potential PET-MAD ranked its faces and endings, and with D3 chose the arrangement, and but for magnetic metals and some other magnets set the film's thinning and inner displacements and each slab's far face, which DFT holds as they are. r²SCAN+rVV10 in our DFT code (PAW, 480 eV, dipole correction) relaxed up to 6 Å on each side of the interface, and the same atoms of each slab alone, for up to three pairs of endings. The values are those of the pair with the highest work of separation less the cost of its two cuts, which is the potential's less what the bare slabs gain in DFT.", "check_against_measurements": {"summary": "The works were compared with published values for 30 pairs. The 6 pairs of solid elements, whose values rest on estimated surface energies, were 0.27 J/m² off (root mean square), but the 24 of a metal on a carbide, nitride or boride, mostly measured as liquid drops and then raised by 28% (the median by which the solid metals' calculated surface energies exceed their liquids' measured surface tensions), were 1.3 J/m² too high on average, and their differences hardly beat predicting none (1.15 against 1.26 J/m²). The work functions of 41 faces, nearly all of elements, were 0.31 eV off, and 0.11 eV too low on average. Works between other compounds, and the distance, are unchecked. About a fifth of the library was added after this comparison: most of its magnets, ordered alloys and semimetals, every crystal of over 24 atoms, and those with Pr, Nd or a noble gas.", "properties": {"work of separation": {"bar": "missed, with an error in a change of 1.18 J/m², against a bar of 0.45 and 1.44 for predicting no change", "least_change_taken_as_resolved": "1.45 J/m²"}, "contact potential": {"bar": "missed, with an error in a change of 0.41 eV, against a bar of 0.30 and 0.82 for predicting no change", "least_change_taken_as_resolved": "0.45 eV"}}}, "warnings": ["Nothing tests how far the two crystals would react in time, or whether this interface could be grown. Other faces, endings or oxygen contents can give very different values."], "caution": "Some of these results are doubtful; see the notes after them.", "substrate": {"formula": "CuAu", "space_group": "P4/mmm", "face": "(110)", "cells_in_the_ending": 1, "outer_planes_before_relaxing": "CuAu, CuAu at 2.0 Å", "on_the_relaxed_bare_face": "each element's outermost atom lies at a depth of 0.0 Å for Au and 0.1 Å for Cu", "bare_work_function_eV": 5.0}, "film": {"formula": "Pt2Si", "space_group": "I4/mmm", "face": "(101)", "cells_in_the_ending": 1, "outer_planes_before_relaxing": "Pt, Si at 0.8 Å, Pt at 1.6 Å", "on_the_relaxed_bare_face": "each element's outermost atom lies at a depth of 0.0 Å for Pt and 0.5 Å for Si", "note": "The lattice lengths are the unstrained crystal's, and the bare levels the strained film's.", "bare_work_function_eV": 5.04}, "fit": "2 cells of Pt₂Si(101) on 2 of CuAu(110), with [11-1] along [1-10], in 28.1 Å² and 48 atoms; the film is strained by +2.1% and −2.1% in the plane and +0.1% along its normal", "values": {"work_of_separation_J_per_m2": 2.61, "shortest_distance_across_A": 2.52, "contact_potential_eV": 0.04}, "standard_errors": {}, "definitions": {"work_of_separation_J_per_m2": "The energy to part the interface into two relaxed slabs, with the film still strained.", "shortest_distance_across_A": "The shortest distance between an atom of the substrate and one of the film.", "contact_potential_eV": "The film's work function less the substrate's, on the bare faces that join."}, "search": ["the learned potential PET-MAD, with D3's dispersion, relaxed 32 placings, and has a work of separation of 2.87 J/m² for this one", "CuAu ends, before relaxing and in one cell of its face, in CuAu, CuAu at 2.0 Å", "Pt₂Si ends, before relaxing and in one cell of its face, in Pt, Si at 0.8 Å, Pt at 1.6 Å", "CuAu's (110) is (100) on the fcc-like axes that are often used for it"], "other_endings": [], "bonding": "shortest distance across 2.52 Å (Pt–Cu, the film's atom first); contacts within 1.17 times their covalent radii and 0.7 Å of both atoms' shortest: Pt–Cu 7.1 per nm² at 2.52 Å, Pt–Au 14.2 per nm² at 2.84–2.85 Å, Si–Au 7.1 per nm² at 2.84–2.85 Å", "structure": {"cell_A": [[0.0, 4.098, 0.0], [-6.854, 0.0, 0.0], [0.0, 0.0, 38.4]], "symbols": "Cu Au Cu Au Cu Au Cu Au Cu Au Cu Au Cu Au Cu Au Cu Au Cu Au Cu Au Cu Au Pt Si Pt Pt Si Pt Pt Si Pt Pt Si Pt Pt Si Pt Pt Si Pt Pt Si Pt Pt Si Pt", "substrate_atoms": 24, "positions_from_the_learned_potential_A": [[-3.43, 2.04, 7.6], [-1.72, 4.09, 7.51], [-3.43, 4.1, 9.54], [-1.71, 2.05, 9.6], [-3.43, 2.05, 11.62], [-1.71, 4.1, 11.62], [-3.43, 0.0, 13.64], [-1.72, 2.05, 13.67], [-3.43, 2.04, 15.78], [-1.71, 0.01, 15.65], [-3.42, 4.05, 17.59], [-1.71, 2.05, 17.84], [-0.0, 2.04, 7.6], [-5.14, 4.09, 7.51], [-0.0, 4.1, 9.54], [-5.14, 2.05, 9.6], [-6.85, 2.05, 11.62], [-5.14, 4.1, 11.62], [-6.85, 4.09, 13.63], [-5.14, 2.05, 13.67], [-6.85, 2.06, 15.78], [-5.14, 4.09, 15.65], [-6.85, 0.04, 17.6], [-5.14, 2.04, 17.84], [-4.61, 3.24, 30.89], [-5.74, 1.19, 30.41], [-0.05, 3.24, 29.45], [-5.78, 1.17, 27.87], [-0.06, 3.21, 27.04], [-4.62, 3.2, 26.24], [-0.0, 3.09, 24.59], [-4.56, 3.09, 23.79], [-5.7, 1.04, 22.97], [-4.56, 3.09, 21.39], [-2.29, 3.09, 20.43], [-6.84, 3.04, 19.86], [-1.18, 1.19, 30.89], [-2.31, 3.24, 30.41], [-3.48, 1.19, 29.45], [-2.36, 3.22, 27.87], [-3.49, 1.16, 27.04], [-1.19, 1.15, 26.24], [-3.43, 1.04, 24.59], [-1.14, 1.03, 23.79], [-2.27, 3.06, 22.97], [-1.14, 0.99, 21.39], [-5.72, 0.99, 20.43], [-3.42, 1.04, 19.86]], "relaxed_positions_A": [[-3.43, 2.04, 7.6], [-1.72, 4.09, 7.51], [-3.43, 4.1, 9.54], [-1.71, 2.05, 9.6], [-3.43, 2.05, 11.62], [-1.71, 4.1, 11.62], [-3.43, 0.0, 13.64], [-1.72, 2.05, 13.68], [-3.43, 2.04, 15.81], [-1.71, 0.01, 15.66], [-3.43, 4.05, 17.61], [-1.72, 2.05, 17.86], [-0.0, 2.04, 7.6], [-5.14, 4.09, 7.51], [-0.0, 4.1, 9.54], [-5.14, 2.05, 9.6], [-6.85, 2.05, 11.62], [-5.14, 4.1, 11.62], [-6.86, 4.1, 13.64], [-5.14, 2.05, 13.68], [-6.86, 2.06, 15.81], [-5.14, 4.09, 15.66], [-6.86, 0.04, 17.62], [-5.14, 2.04, 17.86], [-4.58, 3.25, 30.93], [-5.71, 1.2, 30.45], [-0.02, 3.25, 29.49], [-5.76, 1.18, 27.91], [-0.03, 3.22, 27.08], [-4.59, 3.21, 26.27], [0.02, 3.1, 24.63], [-4.54, 3.1, 23.82], [-5.68, 1.05, 23.0], [-4.56, 3.08, 21.41], [-2.29, 3.08, 20.44], [-6.85, 3.05, 19.89], [-1.16, 1.2, 30.93], [-2.29, 3.25, 30.45], [-3.45, 1.2, 29.49], [-2.33, 3.23, 27.91], [-3.46, 1.17, 27.08], [-1.17, 1.16, 26.27], [-3.4, 1.05, 24.63], [-1.12, 1.03, 23.82], [-2.25, 3.07, 23.0], [-1.13, 0.99, 21.42], [-5.72, 1.0, 20.44], [-3.42, 1.02, 19.89]], "largest_force_eV_per_A": 0.022}, "notes_on_the_results": {"warnings": ["The calculated cell of CuAu differs in shape from its measured one by over 5%, so the fit and the strains may not be the real crystal's."]}, "run_times": ["structure search with the learned potential PET-MAD and D3 (48 atoms): 114 s on 16 vCPUs (AMD EPYC).", "r²SCAN+rVV10 relaxation of a slab in our DFT code, 3 runs (24 to 48 atoms): 19 to 48 s each on 16 vCPUs (AMD EPYC, Intel Xeon).", "r²SCAN+rVV10 single point of a slab in our DFT code, 3 runs (24 to 48 atoms): 29 to 78 s each on 16 vCPUs (AMD EPYC)."]}